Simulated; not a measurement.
{"formula": "Pr2CoTiO6", "space_group": "P2_1/c", "property": "band gap", "method": {"name": "HSE06, without phonons or spin–orbit coupling", "program": "our DFT code", "known_error": "In our tests on 44 magnetic insulators of 3d metals, HSE06 missed the measured gap, mostly an edge of absorption, by 0.7 eV on average, and was usually too wide."}, "notes": ["Whether the gap is direct is judged in the zone of the magnetic cell, which is twice as large as the crystal's primitive cell and folds its bands.", "Real 4f levels can lie within the gap, and absorb light below it.", "Excitations within a partly filled d shell can absorb light far below this gap.", "The remaining notes are on the crystal's structure and ground state.", "Pr is calculated as trivalent, with its 4f electrons held in the core, so their moment and levels are left out. Its PAW file is pslibrary's, regenerated with an added f projector that was set by agreement with VASP.", "Pr's filled 4f level can really lie above the anions' bands, and narrow the gap greatly. Pr₂O₃'s measured optical gap is 3.9 eV (quoted by Boust et al., arXiv:2110.00400), while in our test HSE06 gave 5.3 with Pr's 4f shell frozen.", "r²SCAN+U can choose the wrong magnetic order, or give one to a crystal that really has none."], "values": {"band_gap_eV": 3.78, "gap_type": "indirect", "least_direct_gap_eV": 3.88, "sizes_of_the_largest_moments_within_atomic_spheres_μB": {"Co": 2.62}}, "structure": {"cell": {"a": 5.504, "b": 5.671, "c": 9.573, "beta": 125.03}, "sites": [["Pr", "4e", 0.2369, 0.0529, 0.7493], ["Co", "2a", 0, 0, 0], ["Ti", "2d", 0.5, 0, 0.5], ["O", "4e", 0.1707, 0.1983, 0.4555], ["O", "4e", 0.2554, 0.7163, 0.4516], ["O", "4e", 0.3459, 0.0251, 0.2583]], "relaxed_in": "r²SCAN+U (U = 2.3 eV on Co and 1.4 eV on Ti)", "starting_structure": "a calculated one from the Open Quantum Materials Database"}, "ground_state": {"method": "r²SCAN+U", "program": "our DFT code", "energy_above_hull_meV_per_atom": 0, "band_gap_eV": 2.93, "magnetic_order_without_4f_moments": "antiferromagnetic"}, "run_times": {"this_property": ["Our DFT code, HSE06 single point with band energies (40 atoms, 18 k-points, bands at 9 k-points, spin-polarised): 26 min on 32 vCPUs (AMD EPYC)."]}}